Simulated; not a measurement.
{"formula": "MnPd", "space_group": "P4/mmm", "property": "lattice thermal conductivity", "of": {"temperature_K": 600}, "method": {"name": "the phonons' Boltzmann equation with three-phonon, four-phonon and isotope scattering but none by electrons or spins, and wave-like tunnelling between branches, on forces from r²SCAN", "program": "The DFT code, phono3py 4.13 and FourPhonon 1.3, with our own scripts for the force constants", "known_error": "In our test on six metals, against the lattice's part in published calculations that have the electrons' scattering, three came within 15% and three were about 2 to 4 times too high, and four carbides and nitrides that we checked for their high values were 4 to 9 times too high."}, "notes": ["The conductivity is a mean over directions, for the perfect lattice as it is at 0 K, whether or not that survives to this temperature.", "The force constants were fitted to the forces in 78 randomly displaced supercells, without the long-range forces of Born charges, which need a gap.", "The forces are those of its antiferromagnetic order at 0 K. Heat that the spins carry is left out, and so is their scattering of phonons.", "In r²SCAN the crystal has no gap, or one of under 0.1 eV. Heat that electrons carry, which is most of a good metal's, is left out, and so is their scattering of phonons. In our test, InAs, InSb and black phosphorus, whose calculated gaps are under 0.1 eV, came within 13% of their measured conductivities. Cu, TiC and θ-TaN came within 15% of the lattice's part in published calculations that have that scattering, but W was 4 times as high. Al was about 2 to 3.5 times as high as published even without it.", "The strongest bonds set the cubic forces' share, which says little of a loosely held atom.", "The carriers' medians are weighted by the heat that each mode carries, and that of the free path needn't be the product of the other two. These medians follow whichever modes still carry the heat, so more scattering can raise them.", "Branches are counted from the lowest at each wavevector.", "The phonons' mesh has 10,051 wavevectors, and a listed mode's share of the heat is that of all its equivalent wavevectors together. The modes nearest Γ also stand for the longer waves that the mesh misses, so their shares, and those of the lowest frequencies, depend on the mesh. The four-phonon rates are sampled at random, so the lifetime and share of a mode that is scattered mostly that way can be far off.", "Tunnelling between branches is in the conductivity, and is left out of the shares of the heat and of the medians. Tunnelling isn't calculated again for any figure in grains, with one isotope or without four-phonon scattering.", "The grains' walls are taken to scatter every phonon.", "The heat capacity and the diffusivity too are the vibrations' alone.", "The supercells' electrons are smeared by 0.2 eV, which weakens any anomaly that comes from the Fermi surface.", "Wavevectors q are in the reciprocal axes of the conventional cell.", "The remaining notes are on the crystal's structure and ground state.", "r²SCAN can give a metal moments that are too large, or that the real one lacks, and can choose the wrong order.", "r²SCAN's large moments on Mn made several metals' volumes over 5% too large in our tests."], "caution": "The crystal's structure or ground state is in some doubt; see the notes after the results.", "structure": {"cell": {"a": 2.847, "c": 3.626}, "sites": [["Mn", "1a", 0, 0, 0], ["Pd", "1d", 0.5, 0.5, 0.5]], "relaxed_in": "r²SCAN", "starting_structure": "a calculated one from the Materials Project"}, "values": {"conductivity_W_per_m_K": 6.0, "conductivity_by_axis_W_per_m_K": {"a": 6.2, "b": 6.2, "c": 5.5}, "isotopically_pure_conductivity_W_per_m_K": 6.1, "conductivity_in_100_nm_grains_W_per_m_K": 5.0, "lattice_thermal_diffusivity_mm2_per_s": 2.1, "isochoric_heat_capacity_MJ_per_m3_K": 2.78, "heat_carriers": {"median_free_path_nm": 6.6, "median_speed_km_per_s": 2.3, "median_lifetime_ps": 3.1, "percent_of_heat_capacity_that_carries_half_the_heat": 6.9}, "frequency_below_which_heat_is_carried_cm-1": {"50%": 104, "90%": 177}, "percent_of_heat_by_frequency_cm-1": {"0 to 20": 3, "20 to 40": 13, "40 to 60": 9, "60 to 80": 10, "80 to 100": 13, "100 to 120": 14, "120 to 140": 15, "140 to 160": 9, "160 to 180": 7, "180 to 200": 6, "over 200": 3}, "percent_of_heat_by_branch": {"1": 27, "2": 24, "3": 34, "4": 10, "5": 4, "6": 1}, "modes_that_carry_the_most_heat": [{"branch": 3, "at": "q = (0, 0, 1/19)", "equivalent_wavevectors": 2, "frequency_cm-1": 24, "speed_km_per_s": 4.8, "lifetime_ps": 160, "percent_of_heat": 3.2}, {"branch": 3, "at": "q = (1/23, 0, 0)", "equivalent_wavevectors": 4, "frequency_cm-1": 25, "speed_km_per_s": 4.9, "lifetime_ps": 47, "percent_of_heat": 2.1}, {"branch": 3, "at": "q = (1/23, 0, 1/19)", "equivalent_wavevectors": 8, "frequency_cm-1": 38, "speed_km_per_s": 5.3, "lifetime_ps": 12, "percent_of_heat": 1.1}, {"branch": 3, "at": "q = (1/23, 1/23, 0)", "equivalent_wavevectors": 4, "frequency_cm-1": 33, "speed_km_per_s": 4.6, "lifetime_ps": 28, "percent_of_heat": 0.9}, {"branch": 1, "at": "q = (1/23, 0, 0)", "equivalent_wavevectors": 4, "frequency_cm-1": 13, "speed_km_per_s": 2.5, "lifetime_ps": 64, "percent_of_heat": 0.8}, {"branch": 1, "at": "q = (1/23, 0, 1/19)", "equivalent_wavevectors": 8, "frequency_cm-1": 16, "speed_km_per_s": 2.3, "lifetime_ps": 46, "percent_of_heat": 0.7}, {"branch": 3, "at": "q = (1/23, 1/23, 1/19)", "equivalent_wavevectors": 8, "frequency_cm-1": 45, "speed_km_per_s": 5.1, "lifetime_ps": 8.0, "percent_of_heat": 0.6}, {"branch": 3, "at": "q = (2/23, 1/23, 1/19)", "equivalent_wavevectors": 16, "frequency_cm-1": 62, "speed_km_per_s": 4.9, "lifetime_ps": 5.1, "percent_of_heat": 0.6}], "heat_capacity_weighted_anharmonic_linewidth_percent_of_frequency": 1.8, "cubic_forces_at_classical_thermal_displacements_percent_of_harmonic": 22, "four_phonon_percent_of_heat_carrying_phonons_scattering": 20, "tunnelling_percent_of_conductivity": 1}, "ground_state": {"method": "r²SCAN", "program": "dft", "energy_above_hull_meV_per_atom": 0, "magnetic_order": "antiferromagnetic"}, "notes_on_the_results": {"notes": ["The conductivity would be 40% higher without four-phonon scattering, and 4% lower in the relaxation-time approximation.", "Our own correction for the longest sound waves, which phono3py's mesh samples poorly, gives 5% of the conductivity.", "A separate calculation of its harmonic spectrum, by frozen waves, found no imaginary mode at its own wavevectors.", "The remaining notes are on the crystal's structure and ground state.", "The crystal's relaxation began in space group Pm-3m with 2 atoms in the primitive cell, and didn't keep that symmetry.", "Against the structure on which the magnetic orders were first compared, the lowest one's relaxation strains the crystal by up to 15.3%."]}, "run_times": {"this_property": ["Drawing of randomly displaced supercells: 1 s on 4 vCPUs (AMD EPYC).", "r²SCAN single point, 82 runs (spin-polarised): from 29 s (16 atoms, 75 k-points) to 8.9 min (32 atoms, 100 k-points) on 16 vCPUs, summing to 2.1 h.", "phono3py and FourPhonon, phonon Boltzmann transport with three-phonon scattering and randomly sampled four-phonon processes, after a fit of force constants to given forces (2 atoms, 10,051 three-phonon q-points): 7.3 min on 16 vCPUs (AMD EPYC).", "Together these used 36 vCPU-hours."]}}